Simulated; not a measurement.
{"formula": "Ba2Gd2Co4O11", "space_group": "P2/m", "property": "altermagnetism and spin splitting", "method": {"name": "r²SCAN+U (U = 2.3 eV on Co)", "program": "dft", "known_error": "Its classing of a given order agreed with a second analysis for all 137 antiferromagnets in our tests, so it is as sure as the calculated order and structure."}, "notes": ["These values belong to the calculated collinear order, which may well not be the real one, and another order would have others.", "The remaining notes are on the crystal's structure and ground state.", "r²SCAN+U can choose the wrong magnetic order, or give one to a crystal that really has none.", "With a U, an order of the d orbitals can distort a crystal far more than it really does."], "caution": "The crystal's structure or ground state is in some doubt; see the notes after the results.", "values": {"is_altermagnet": false, "largest_spin_moment_within_a_sphere_μB": 6.91}, "structure": {"cell": {"a": 7.612, "b": 3.911, "c": 7.815, "beta": 90.27}, "sites": [["Ba", "2m", 0.0002, 0, 0.7504], ["Gd", "2m", 0.4974, 0, 0.7717], ["Co", "2n", 0.2528, 0.5, 0.0012], ["Co", "2n", 0.2571, 0.5, 0.4992], ["O", "1b", 0, 0.5, 0], ["O", "1e", 0.5, 0.5, 0], ["O", "1f", 0, 0.5, 0.5], ["O", "2m", 0.2746, 0, 0.9999], ["O", "2m", 0.3062, 0, 0.5025], ["O", "2n", 0.2984, 0.5, 0.7295], ["O", "2n", 0.3048, 0.5, 0.2723]], "relaxed_in": "r²SCAN+U (U = 2.3 eV on Co)", "starting_structure": "a calculated one from the Materials Project"}, "ground_state": {"method": "r²SCAN+U", "program": "dft", "energy_above_hull_meV_per_atom": 54, "magnetic_order": "antiferromagnetic", "kind_of_order_is_decided_in_this_method": false}, "notes_on_the_results": {"notes": ["In the calculated order, Co spins are opposed in all of the Co2–Co2 pairs at 3.70 Å and in none of the Co1–Co1 pairs at 3.76 Å. In the calculated order, Gd spins are parallel out to 3.91 Å, and opposed in all of the Gd–Gd pairs at 4.25 Å and in none at 5.29 Å. An element's sites are numbered as they come in the structure. The real crystal's pattern can be another.", "It isn't an altermagnet, since a translation takes one spin's atoms to the other's, which makes the two spins' bands the same at every k-point. None of the orders that were searched is one.", "The remaining notes are on the crystal's structure and ground state.", "The crystal's structure is within 0.1 Å of space group Pmmm.", "The crystal's relaxation began in space group Pmmm with 19 atoms in the primitive cell, and didn't keep that symmetry.", "The magnetic order is undecided, since the lowest states are too close to rank with confidence.", "The crystal comes out as a metal with its U, which suits insulators: a U favours moments, and an order of charges or orbitals that would open a gap can be missed."]}}